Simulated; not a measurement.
{"film": "amorphous In–Ga–Zn oxide (In:Ga:Zn = 5:1:6)", "defect": "an added O₂ molecule", "method": "Plane-wave PAW DFT in our DFT code, at the one k-point (¼, ¼, ¼) and at the film's own fixed lattice. r²SCAN found the structures, with the middle of a smooth cutoff at 330 eV in the searches and then at 540 eV. HSE06, DD-PBE0 and HISS are single points at those structures, at 510 eV. DD-PBE0 has 1/ε∞ = 0.256 of exact exchange, by the film's calculated ε∞, and HISS is a double range-separated hybrid. An even number of electrons was relaxed without spin, and then tested for a lower magnetic state in r²SCAN, but not in the hybrids. \"HSE06, relaxed\" is no single point, but has each structure converged again in HSE06. At each charge DFT relaxed starting structures about the site. Where a first round of those gave a form of the wanted sort, with an even number of electrons, a learned potential proposed more. The lowest form of that sort was taken, which needn't be the lowest in the cell. Where hops were searched, it then settled, step by step, into any lower minimum that it reaches with its charge kept, either over less than 0.2 eV or, if that minimum is no hop away, by a way no higher than its lowest hop. The film wasn't annealed about it. The two added O stay bonded: as a molecule at 0, a superoxide at −1 and a peroxide at −2. Unlike other even forms, the molecule was relaxed with spin, as a triplet, and has to keep at least 1.4 of its spin of 2 on its own atoms. Two separate added O may lie lower, and so may the charge −4, as two oxide ions. The first starts lay within about 3.5 Å of the chosen O, and were followed wherever they relaxed to. No dispersion correction was added, which would lower a molecule's energy in the film. Its turning and rattling are treated as harmonic vibrations, which is crude in a wide void. A hop moves the defect by over 1.5 Å, or changes which anions are bonded to each other. It keeps its charge all the way, and in r²SCAN has a barrier back of at least 0.15 eV. Ways on which the charge leaves for a band weren't aimed at, and don't count. A hop may only cross the void that it's in, and leaving that can take several times as much, so the lowest doesn't show how mobile it is. It starts beside its cell's widest void, so the barriers to leaving that are probably higher than those between narrower places. Only the triplet's moves to other voids were aimed at, and at most sites only to those in which the molecule has at least 1.6 of its spin. That shuts out narrow voids, and any where it shares its spin with the film's O. A way counts if it keeps 1.4 at every minimum, though it may have less at a saddle. Splitting, or bonding to the film's O as a singlet, may be easier. A hop's barrier is r²SCAN's highest saddle over the start, with no zero-point energy or correction for images. Where it has several, those within 0.1 eV of that one were tested too, and some lower ones, as where its prefactor is large. Its rate adds the waiting time over any of them that lengthens the wait by a quarter or more in some method. An untested one may still be the slowest. A rate is along that one way, and counts no time in any minimum but the start. A hop's end may fall further. A single hop may be undone, so these aren't the activation energies of diffusion. Rates are from harmonic transition-state theory with quantum modes and no thermal expansion, times Skodje and Truhlar's tunnelling factor for a parabolic barrier. A prefactor is one saddle's rate divided by exp(−barrier/kT), so it includes the zero-point energy, which the barrier leaves out. Every method's rate has r²SCAN's prefactor, in which any other mode within 15 cm⁻¹ of zero counts as 15. A hop is a site's lowest of its sort in r²SCAN, even where the defect would sooner ionise. A site has no value where none of that sort was converged, and may have none where its search suggests a lower one, so those that have one needn't be typical. Nor has it one in a method in which the hop is shallow, with a filled level at its start or a counted saddle over the conduction edge or within 0.3 eV of it. Of a site's hops that end with the same sort of bonds among anions, only the lowest counts, and none does where a lower way was left unjoined. Two sites that lead to one form and hop count once. Each quantity is over the sites that have it in all the methods shown, if there are at least four, and a method that lacks over a fifth of its sites isn't shown. Any groups are by the metals about the defect's anion at the start.", "film's_making": "The film is modelled by 7 cubic, periodic and stoichiometric cells of 162 atoms, with no surface and no hydrogen of their own. A learned potential cooled each from a melt, at 10 K/ps from 1,900 to 700 K, at no pressure. 1 more of this film's cells was dropped for beginning to crystallise. r²SCAN relaxed the cells to zero pressure, though a cube keeps a shear stress of about 1 GPa, and aged them: it put a vacancy (neutral, and +2) or a proton at each O, or a hydride beside each metal atom, relaxed, undid that and relaxed again, and kept any form that was over 0.04 eV lower with no O–O or metal–metal bond. A wider search can still find lower ones. A sputtered or ALD film isn't made so, and its structure may differ.", "known_errors": {"hops": "At 14 sites of seven such defects in two compositions, r²SCAN's search was repeated with about twice the starts and paths. Two, of F and Cl in an O's place, found lower starts and hadn't ended. Of the others' 14 lowest barriers, eight stayed within 0.05 eV, and six fell, by 3 to 23%, so a lower hop is often missed. Converged again in cells four times as large, in r²SCAN at the lower cutoff, 13 barriers moved by 0.06 eV (root mean square; 4% of their mean), and one of them by about 20%. Another, which moves 26 atoms, didn't converge there. At the same structures, 94 r²SCAN barriers, none of them O₂'s, differed in VASP by 0.05 eV (root mean square; 4% of their mean), and the oxide ion's by 9%. Against the RPA at the same structures, 131 barriers of F, Cl, N₂ and the oxide ion differed by 8% in r²SCAN, 4% in HSE06, 5% in DD-PBE0 and 14% in HISS (root mean squares, over their mean of 1.3 eV). These defects' prefactors weren't tested, and nor was the harmonic approximation."}, "lab_check": {"hops": "We know of no measured barrier or rate that is surely this defect's, so these values are unchecked."}, "density_g/cm³": 6.14, "sites": "7 in 7 cells, each an O that was chosen beside its cell's widest void", "sites_at_which_a_hop_was_found,_by_charge": {"0": 3}}